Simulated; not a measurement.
{"series": "Adsorption of EtOH on α-Al₂O₃(0001), beyond DFT", "what_changes": "how the surface is ended", "about": "These values are gathered from the members' own records, and the series may have further members that aren't given here. A pair of members is compared in the methods that have both. The methods disagree on it if two put it in opposite orders, each by more than any stated margin, and it's otherwise too close to tell if one is within that margin. Signs are counted likewise. A percentage is null where the mean size is within the margin. Agreement between methods doesn't show that they're right.", "quantities": [{"quantity": "adsorption energy, in eV", "methods_and_checks": ["Plane-wave PAW DFT, with one adsorbate in a periodic slab's cell. A learned potential proposed the poses, r²SCAN+rVV10 relaxed the best, and the other functionals took its lowest structure, which they relaxed again on metals and left as it was elsewhere, so another form may be lower in them. Each value is for the lowest structure found in which the adsorbate stays whole, counted from the clean slab and the free adsorbate, and is negative for binding. A member that reacted in every start, or in effect in its lowest structure, is missing. Reactions weren't searched for and no barrier was calculated, so a member with no remark on a lower product may be only metastable too. Members can also differ in their cell, as each one's coverage shows, and unlike surfaces in their slab's thickness and in how fully they're ended. The methods beyond DFT are single points on r²SCAN+rVV10's structures. The RPA takes the whole slab and PBEsol's orbitals, and rSE adds renormalised single excitations. A CCSD(T)-corrected value is RPA+rSE's on the slab, or failing that r²SCAN+rVV10's, plus CCSD(T)'s difference from it on a capped cluster."], "members": [{"member": "bare α-Al₂O₃(0001)", "note": "0.7 per nm²; O bonded to the surface's Al at 1.90 Å; in RPA+rSE its class passed our check against measurements", "RPA+rSE": -1.7, "RPA": -1.58, "r²SCAN+rVV10": -1.76, "rev-vdW-DF2": -1.59, "RPBE-D3": -1.53, "HSE06-D3": -1.76, "ωB97M-V": -1.76}, {"member": "fluorinated α-Al₂O₃(0001), with 15.3 bridging F per nm²", "note": "0.7 per nm²; no bond to the surface; in r²SCAN+rVV10 its class is unchecked against measurements; in RPA+rSE its class is unchecked against measurements", "RPA+rSE": -0.25, "RPA": -0.18, "r²SCAN+rVV10": -0.29, "rev-vdW-DF2": -0.23, "RPBE-D3": -0.25, "HSE06-D3": -0.29, "ωB97M-V": -0.29}, {"member": "hydroxylated α-Al₂O₃(0001), with 15.3 bridging OH per nm²", "note": "0.7 per nm²; hydrogen-bonded; in r²SCAN+rVV10 its class is unchecked against measurements; in RPA+rSE its class is unchecked against measurements", "RPA+rSE": -0.72, "RPA": -0.57, "r²SCAN+rVV10": -0.78, "rev-vdW-DF2": -0.73, "RPBE-D3": -0.72, "HSE06-D3": -0.78, "ωB97M-V": -0.74}], "agreement": {"margin": 0.05, "all methods": {"on_each_member's_sign": {"agree": 3, "disagree": 0}, "on_each_pair's_order": {"agree": 3, "disagree": 0}}, "RPA against RPA+rSE": {"on_each_member's_sign": {"agree": 3, "disagree": 0}, "on_each_pair's_order": {"agree": 3, "disagree": 0}, "mean_difference": 0.113, "mean_absolute_difference_as_percent_of_the_mean_size": 12.7, "mean_absolute_difference_in_changes_between_members_as_percent_of_their_mean_size": 5.5}, "r²SCAN+rVV10 against RPA+rSE": {"on_each_member's_sign": {"agree": 3, "disagree": 0}, "on_each_pair's_order": {"agree": 3, "disagree": 0}, "mean_difference": -0.0533, "mean_absolute_difference_as_percent_of_the_mean_size": 6.0, "mean_absolute_difference_in_changes_between_members_as_percent_of_their_mean_size": 1.4}, "rev-vdW-DF2 against RPA+rSE": {"on_each_member's_sign": {"agree": 3, "disagree": 0}, "on_each_pair's_order": {"agree": 3, "disagree": 0}, "mean_difference": 0.04, "mean_absolute_difference_as_percent_of_the_mean_size": 5.2, "mean_absolute_difference_in_changes_between_members_as_percent_of_their_mean_size": 8.3}, "RPBE-D3 against RPA+rSE": {"on_each_member's_sign": {"agree": 3, "disagree": 0}, "on_each_pair's_order": {"agree": 3, "disagree": 0}, "mean_difference": 0.0567, "mean_absolute_difference_as_percent_of_the_mean_size": 6.4, "mean_absolute_difference_in_changes_between_members_as_percent_of_their_mean_size": 11.7}, "HSE06-D3 against RPA+rSE": {"on_each_member's_sign": {"agree": 3, "disagree": 0}, "on_each_pair's_order": {"agree": 3, "disagree": 0}, "mean_difference": -0.0533, "mean_absolute_difference_as_percent_of_the_mean_size": 6.0, "mean_absolute_difference_in_changes_between_members_as_percent_of_their_mean_size": 1.4}, "ωB97M-V against RPA+rSE": {"on_each_member's_sign": {"agree": 3, "disagree": 0}, "on_each_pair's_order": {"agree": 3, "disagree": 0}, "mean_difference": -0.04, "mean_absolute_difference_as_percent_of_the_mean_size": 4.5, "mean_absolute_difference_in_changes_between_members_as_percent_of_their_mean_size": 2.8}}}]}